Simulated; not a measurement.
{"series": "Ga on the Al site of amorphous Al₂O₃ in a stack of Al₂O₃ on GaN(0001), by its depth at interface 1, the Ga face, (0001), of GaN under Al₂O₃", "what_changes": "its depth, and with it the local bonds and strain, and the potential of any built-in field, which in a glass is an accident of this small cell", "about": "These values are gathered from the members' own records, and the series may have further members that aren't given here. A pair of members is compared in the methods that have both. The methods disagree on it if two put it in opposite orders, each by more than any stated margin, and it's otherwise too close to tell if one is within that margin. Signs are counted likewise. A percentage is null where the mean size is within the margin. Agreement between methods doesn't show that they're right.", "quantities": [{"quantity": "the formation energy of charge 0, in eV, with atoms exchanged with their elements", "methods_and_checks": ["Plane-wave PAW DFT, with waves that fade out about a cutoff of 510 eV and end at 561, the one k-point (¼, ¼, ¼) and 0.01 eV of Gaussian smearing. The meta-GGA r²SCAN and the screened hybrid HSE06 each relaxed all the atoms, at a fixed lattice. Each cell is a periodic stack of 200 to 350 atoms or so, and a charge's images are corrected for in a model of layered dielectrics. Each charge has the lowest form that a search found near that site with the charge kept at the defect. Where a level lies outside the stack's gap, one of its charges is only metastable, and may lie several eV over a form that gives its carrier to the bands. A layer's band edges are calculated apart, in the same functional on a k-mesh, and lined up by the potential at its inner atoms. They are the bulk material's, and lack a thin layer's confinement, though a monolayer's are those of the lone sheet. A crystal's have r²SCAN's shift from spin–orbit coupling, which nothing else has, and a glass's lie in the tails of its bands. Against 10 measured levels of dangling bonds at Si and SiC under SiO₂, HSE06 was 0.58 eV off on average (28% of the gap). That failed our check, as it did no better between like cases than predicting no change. On Si its +1/0 levels were on average 0.31 eV too low (28%), and its 0/−1 levels 0.13 eV too high (12%). On SiC those of a C adatom over a second-layer C, which may not be the measured centre, were 2.01 eV too high (62%). On the hollow site, which was tried afterwards, its +1/0 level was 0.43 eV too low (13%), and its 0/−1 level 0.92 eV too high (28%). Against 46 measured levels of main-group defects in bulk crystals, placed in the middle of such stacks' channels, HSE06 gave a value for 43, and was 0.13 eV off on average (7% of the gap). That missed our marks, but beat predicting no change between like cases. Against 24 measured levels of transition metals placed likewise, HSE06 was 0.18 eV off on average (13% of the gap). That passed our check. Against 9 measured levels in insulators, which are less surely assigned, HSE06 gave a value for 7, and was 0.54 eV off on average (8% of the insulator's calculated gap), mostly too low. That missed our marks, but beat predicting no change between like cases. Against 36 measured valence offsets at insulators, HSE06 was 0.73 eV off on average (36% of their size), mostly too low. That missed our marks, but beat predicting no change between like cases. HSE06's isotropic hyperfine couplings were a median of 22% from 9 measured ones. That missed our marks, but beat predicting no change between like cases. On Al₂O₃ on GaN(0001): The disorder of so small a cell leaves a built-in field of about 0.9 V/nm in the film, in HSE06, which shifts its levels with depth. The Al₂O₃ has partly ordered, following the crystal, with its O in five planes, so it is no true glass, though its band edges are taken as the glass's."], "members": [{"member": "1.7 Å into the amorphous Al₂O₃ from interface 1, the Ga face, (0001), of GaN under Al₂O₃ (at Al196, which was bonded to five O)", "HSE06": 2.45, "HISS": 2.61, "r²SCAN": 2.57}, {"member": "2.2 Å into the amorphous Al₂O₃ from interface 1, the Ga face, (0001), of GaN under Al₂O₃ (at Al230, which was bonded to five O)", "HSE06": 2.57, "HISS": 2.73, "r²SCAN": 2.67}, {"member": "2.8 Å into the amorphous Al₂O₃ from interface 1, the Ga face, (0001), of GaN under Al₂O₃ (at Al189, which was bonded to six O)", "HSE06": 3.12, "HISS": 3.29, "r²SCAN": 3.16}, {"member": "4.8 Å into the amorphous Al₂O₃ from interface 1, the Ga face, (0001), of GaN under Al₂O₃ (at Al178, which was bonded to four O)", "HSE06": 2.73, "HISS": 2.88, "r²SCAN": 2.82}], "agreement": {"margin": 0.05, "all methods": {"on_each_member's_sign": {"agree": 4, "disagree": 0}, "on_each_pair's_order": {"agree": 6, "disagree": 0}}, "HISS against HSE06": {"on_each_member's_sign": {"agree": 4, "disagree": 0}, "on_each_pair's_order": {"agree": 6, "disagree": 0}, "mean_difference": 0.16, "mean_absolute_difference_as_percent_of_the_mean_size": 5.9, "mean_absolute_difference_in_changes_between_members_as_percent_of_their_mean_size": 2.8}, "r²SCAN against HSE06": {"on_each_member's_sign": {"agree": 4, "disagree": 0}, "on_each_pair's_order": {"agree": 6, "disagree": 0}, "mean_difference": 0.0875, "mean_absolute_difference_as_percent_of_the_mean_size": 3.2, "mean_absolute_difference_in_changes_between_members_as_percent_of_their_mean_size": 11.5}}}]}